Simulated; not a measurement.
{"formula": "Cs2RbGe2Br7", "space_group": "C2/m", "property": "orbital make-up of the electronic states", "method": {"name": "r²SCAN+rVV10, with Löwdin's projections of the states", "program": "our DFT code", "known_error": "In our tests on 61 crystals, our DFT code and VASP agreed within 0.05 eV on a centre and 1 point on a share nine times in ten, but another choice of orbitals often changes a share by 10 to 60% of itself, and typically moves a centre by 0.1 eV, or by 0.3 for an early metal's d and 0.7 for a metal's p."}, "notes": ["Our DFT code projects the states on free atoms' orbitals, made orthogonal by Löwdin's method, and our own script averages over energy, so counts and shares are approximate.", "A shell's centre is the mean energy of the middle 80% of its filled states, over all its element's atoms, and its marks are the means around their 10% and 90% points. Its count includes its share of the bonds, so a formally empty shell has one too.", "Energies are from the valence-band top, and states are counted down to −17 eV. A shell may have gaps between its marks, so its centre is a mean and needn't be a level. Weight in a distant band can pull a mark far out, and the centre too.", "The shares of the highest filled and the lowest empty state are means over any states that are degenerate with them. Those within 0.3 eV can differ, since a flatter band nearby can outweigh that state.", "The rest of the states lies in shells that aren't named, such as most elements' outer s, or in no orbital, as between the atoms. Most metals' empty p shells aren't projected on, so their neighbours' counts and shares take in part of that weight.", "The empty d shell of Cs isn't projected on, so the other atoms' shares take in part of that weight.", "These states are calculated without spin–orbit coupling, which would split Br 4p, Cs 5p and Rb 4p.", "The remaining notes are on the crystal's structure and ground state.", "The gap of a halide in r²SCAN+rVV10 is typically 25 to 35% too narrow, by our tests."], "values": {"filled_shells": {"Cs 5p": {"electrons_per_atom": 6.0, "centre_eV": -8.46, "lower_mark_eV": -8.5, "upper_mark_eV": -8.4}, "Rb 4p": {"electrons_per_atom": 6.0, "centre_eV": -11.2, "lower_mark_eV": -11.2, "upper_mark_eV": -11.2}, "Ge 4s": {"electrons_per_atom": 1.9, "centre_eV": -7.0, "lower_mark_eV": -10.8, "upper_mark_eV": -1.1}, "Ge 4p": {"electrons_per_atom": 1.7, "centre_eV": null, "lower_mark_eV": null, "upper_mark_eV": -2.2}, "Br 4p": {"electrons_per_atom": 5.5, "centre_eV": -2.96, "lower_mark_eV": -4.9, "upper_mark_eV": -2.0}}, "shares_within_0.3_eV_of_the_valence_band_top_percent": {"Br 4p": 55, "Ge 4s": 32, "Ge 4p": 10, "the rest": 3}, "shares_within_0.3_eV_of_the_conduction_band_bottom_percent": {"Ge 4p": 77, "Br 4p": 8, "Ge 4s": 1, "the rest": 14}, "shares_of_the_highest_filled_state_percent": {"Br 4p": 58, "Ge 4s": 34, "Ge 4p": 6, "the rest": 2}, "shares_of_the_lowest_empty_state_percent": {"Ge 4p": 76, "Br 4p": 7, "Ge 4s": 2, "the rest": 15}}, "structure": {"cell": {"a": 7.816, "b": 7.761, "c": 14.751, "beta": 104.49}, "sites": [["Cs", "4i", 0.179, 0, 0.3608], ["Rb", "2a", 0, 0, 0], ["Ge", "4i", 0.388, 0, 0.8049], ["Br", "2b", 0, 0.5, 0], ["Br", "4i", 0.3012, 0, 0.611], ["Br", "8j", 0.1673, 0.2425, 0.8144]], "relaxed_in": "r²SCAN+rVV10", "starting_structure": "a calculated one from the Alexandria database"}, "ground_state": {"method": "r²SCAN+rVV10", "program": "our DFT code", "energy_above_hull_meV_per_atom": 22, "magnetic_order": "none"}, "notes_on_the_results": {"notes": ["Part of Ge 4p lies far down, among the s bands, which pull its lower mark down to −15.4 eV, and can pull its centre too, which comes out at −5.48 eV, so neither is given as a value.", "The highest energy at which Cs 5p holds most of the states is −8.33 eV, with no empty range between that and the next filled states. The highest energy at which Rb 4p holds most of the states is −11.13 eV, and the next band begins 1.65 eV above that."]}, "run_times": {"this_property": ["Our DFT code, r²SCAN+rVV10 single point with density of states (12 atoms, 75 k-points, 400-point k-mesh for the density of states): 60 s on 16 vCPUs (Intel Xeon)."]}}